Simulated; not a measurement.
{"formula": "Y2SiBr2", "space_group": "R-3m", "property": "spin–orbit splittings at the band edges", "method": {"name": "r²SCAN with spin–orbit coupling", "program": "dft", "known_error": "In our tests on 11 semiconductors with no atom heavier than tellurium, r²SCAN's split-off energies were typically 5% under the measured ones (in Carrier and Wei, arXiv:cond-mat/0403409), while its gaps are usually too narrow, and its spin splittings have had only one test against measurement (Sakano et al., arXiv:1205.3005)."}, "notes": ["The bands, and so the gap, were made self-consistent with spin–orbit coupling, with no atom moved.", "The crystal has an inversion, which with time reversal keeps every level twofold, so no band's spins are split.", "Coordinates of k are in the reciprocal axes of the conventional cell."], "caution": "The crystal's structure or ground state is in some doubt; see the notes after the results.", "structure": {"cell": {"a": 4.1, "c": 29.383}, "sites": [["Y", "6c", 0, 0, 0.3875], ["Si", "3a", 0, 0, 0], ["Br", "6c", 0, 0, 0.2194]], "relaxed_in": "r²SCAN+rVV10", "starting_structure": "a calculated one, made by putting other elements into a structure from the Materials Project or the Crystallography Open Database and relaxing it with the learned potential PET-OMat"}, "values": {"r²SCAN_gap_without_the_coupling_eV": 0.23, "r²SCAN_gap_with_the_coupling_eV": 0.2, "valence_top_at": "Γ", "conduction_bottom_at": "zone-boundary point k = (0.5, 0, 0.5)", "valence_spin_splitting_meV": 0, "valence_spin_splitting_coefficient_α_eV_Å": 0, "conduction_spin_splitting_meV": 0, "conduction_spin_splitting_coefficient_α_eV_Å": 0}, "ground_state": {"method": "r²SCAN+rVV10", "program": "dft", "energy_above_hull_meV_per_atom": 0, "magnetic_order": "none"}, "notes_on_the_results": {"notes": ["Without the coupling, neither edge is a threefold level that lies clear of the other bands, so no split-off energy is given.", "The remaining notes are on the crystal's structure and ground state.", "In r²SCAN+rVV10, a gap as narrow as this crystal's is often half the real one, or less."]}, "run_times": {"this_property": ["r²SCAN single point, 2 runs (5 atoms): 6 s (100 k-points) and 9 s (338 k-points) on 4 vCPUs (Intel Xeon).", "r²SCAN single point with band energies, 2 runs (5 atoms, 200 k-points): 8 s (bands at 20 k-points) and 10 s (bands at 105 k-points) on 4 vCPUs (Intel Xeon).", "r²SCAN+SOC single point with band energies (5 atoms, 121 k-points, with a search for the band edges over many further k-points): 5 s on 16 vCPUs (Intel Xeon).", "Together these used 3.5 vCPU-minutes."]}}